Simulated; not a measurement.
{"formula": "CrIr2Zn2", "space_group": "I4/mmm", "property": "orbital make-up of the electronic states", "method": {"name": "r²SCAN, with Löwdin's projections of the states", "program": "our DFT code", "known_error": "In our tests on 61 crystals, our DFT code and VASP agreed within 0.05 eV on a centre and 1 point on a share nine times in ten, but another choice of orbitals often changes a share by 10 to 60% of itself, and typically moves a centre by 0.1 eV, or by 0.3 for an early metal's d and 0.7 for a metal's p."}, "notes": ["Our DFT code projects the states on free atoms' orbitals, made orthogonal by Löwdin's method, and our own script averages over energy, so counts and shares are approximate.", "A shell's centre is the mean energy of the middle 80% of its filled states, over all its element's atoms, and its marks are the means around their 10% and 90% points. Its count includes its share of the bonds, so a formally empty shell has one too.", "In our tests against measurement (in arXiv:1505.05245 and arXiv:2007.11150), r²SCAN put the d states of Zn and Cd 1.6 to 3.2 eV too high.", "Energies are from the Fermi level, and states are counted down to −12 eV, or −17 for Cr 3d and Zn 3d. A shell may have gaps between its marks, so its centre is a mean and needn't be a level. Weight in a distant band can pull a mark far out, and the centre too.", "Densities of states are of both spins, and are converged to about 5%, except beside narrow peaks and in dips. Those at the Fermi level are averaged over about 0.1 eV, so beside a steep edge they take in its tail.", "The rest of the states lies in shells that aren't named, such as most elements' outer s, or in no orbital, as between the atoms. Most metals' empty p shells aren't projected on, so their neighbours' counts and shares take in part of that weight.", "These states are calculated without spin–orbit coupling, which would split Ir 5d.", "The remaining notes are on the crystal's structure and ground state.", "r²SCAN puts the magnetic metals Cr, Fe and Co too low in energy beside many of their compounds, so one that has been made can seem unstable, most of all where that element is among its competing phases.", "r²SCAN can give a metal moments that are too large, or that the real one lacks, and can choose the wrong order."], "caution": "The crystal's structure or ground state is in some doubt; see the notes after the results.", "structure": {"cell": {"a": 2.964, "c": 15.418}, "sites": [["Cr", "2a", 0, 0, 0], ["Ir", "4e", 0, 0, 0.3999], ["Zn", "4e", 0, 0, 0.2011]], "relaxed_in": "r²SCAN", "starting_structure": "a calculated one from the Alexandria database"}, "values": {"filled_shells": {"Cr 3d": {"electrons_per_atom": 4.9, "centre_eV": -2.46, "lower_mark_eV": -5.1, "upper_mark_eV": -0.5}, "Ir 5d": {"electrons_per_atom": 8.2, "centre_eV": -3.19, "lower_mark_eV": -5.7, "upper_mark_eV": -1.2}, "Zn 3d": {"electrons_per_atom": 10.0, "centre_eV": -7.65, "lower_mark_eV": -8.3, "upper_mark_eV": -6.7}}, "states_at_the_fermi_level_per_eV_per_atom": 0.31, "mean_states_per_eV_per_atom_in_ranges_from_the_fermi_level": {"−1.5 to 0 eV": 0.71, "−0.3 to 0 eV": 0.31, "0 to 0.3 eV": 0.34, "0 to 1.5 eV": 0.49}, "shares_at_the_fermi_level_percent": {"Cr 3d": 42, "Ir 5d": 35, "Zn 3d": 1, "the rest": 22}, "states_at_the_fermi_level_per_eV_per_atom_of_its_element": {"Cr 3d": 0.65, "Ir 5d": 0.27, "Zn 3d": 0.005}}, "ground_state": {"method": "r²SCAN", "program": "our DFT code", "energy_above_hull_meV_per_atom": 46, "magnetic_order": "antiferromagnetic"}, "notes_on_the_results": {"notes": ["Within 1.5 eV of the Fermi level the density of states, per eV and atom and averaged over about 0.1 eV, is highest (1.13) at −1.40 eV. Within 1.5 eV of the Fermi level it is lowest (0.30) at −0.05 eV.", "The remaining notes are on the crystal's structure and ground state.", "The crystal's relaxation moved far from the starting structure."]}, "run_times": {"this_property": ["Our DFT code, r²SCAN single point with density of states (10 atoms, 9×9×9 k-mesh, 16×16×16 k-mesh for the density of states, spin-polarised): 56 s on 16 vCPUs (AMD EPYC)."]}}